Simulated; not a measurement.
{"title": "First ligand exchange, on α-cristobalite SiO₂(101) with 4.9 single silanols per nm²: Sn(NMe₂)₄ binds at O–H and loses NMe₂ as HNMe₂", "sort": "first ligand exchange", "process": "Steps of this sort occur in a precursor's half-cycle of atomic layer deposition. These molecules and this surface are one of many combinations that were calculated for comparison, and need not be a working process.", "equation": "O–H* + Sn(NMe₂)₄ → O–Sn(NMe₂)₃* + HNMe₂", "notation": "A star marks what is bound to the surface. NMe₂ is dimethylamido.", "surface": "α-cristobalite SiO₂(101) with 4.9 single silanols per nm²", "molecules": ["Sn(NMe₂)₄, tetrakis(dimethylamido)tin (TDMASn)", "HNMe₂, dimethylamine"], "series": [{"series": "on several surfaces: Sn(NMe₂)₄ binds at X–H and loses NMe₂ as HNMe₂", "what_changes": "the surface", "here": "α-cristobalite SiO₂(101) with 4.9 single silanols per nm²"}, {"series": "on α-cristobalite SiO₂(101) with 4.9 single silanols per nm²: M(NMe₂)₄ binds at O–H and loses NMe₂ as HNMe₂", "what_changes": "the central atom M", "here": "Sn"}, {"series": "on α-cristobalite SiO₂(101) with 4.9 single silanols per nm²: SnL₄ binds at O–H and loses L as HL", "what_changes": "the ligand L", "here": "NMe₂"}, {"series": "on α-cristobalite SiO₂(101) with 4.9 single silanols per nm²: a precursor of Sn binds at O–H and loses NMe₂ as HNMe₂", "what_changes": "the rest of the precursor", "here": "Sn(NMe₂)₄"}, {"series": "on α-cristobalite SiO₂(101) with 4.9 single silanols per nm²: Sn(NMe₂)₄ loses one NMe₂ after another, the first as it arrives from the gas", "what_changes": "the number of ligands already lost", "here": 0}], "method": {"slab": "The slab was cut from the bulk crystal, with two sheets of tetrahedra. Its lowest layers are held at the bulk's places, and their cut bonds are capped with H. Its top was annealed with the learned potential PET-MAD-S 1.6, and r²SCAN+rVV10 then chose among several forms. The cell has r²SCAN+rVV10's own lattice constants. For this record DFT relaxed all but the 40 held atoms of the slab's 112 (Si₃₂H₁₆O₆₄), in a periodic cell of 12.86 by 12.86 Å at 99° (1.63 nm²) that is 27.5 Å high.", "dft": "Plane-wave PAW DFT in our DFT code, with a cutoff of 540 eV (around which the plane waves fade out), the Γ point alone, Gaussian smearing of 0.01 eV and a dipole correction. Each gas is one molecule in a box, at the same cutoff. Structures were converged on r²SCAN+rVV10's own forces, to 0.03 eV/Å unless a doubt says otherwise, by our optimiser, in which a learned potential only chooses the next point. Each energy is then a single point with a search for lower electronic states, magnetic ones included. The values in HSE06-D3(BJ), rev-vdW-DF2, RPBE and ωB97M-V are such single points on r²SCAN+rVV10's structures, and not those methods' own minima or saddles. RPBE has no dispersion term, so can put a state that dispersion binds, as it does a large adsorbed molecule, far too high.", "search": "Paths were searched with the potential PET-MAD (PET-MAD-S 1.6, learned from r²SCAN without spin), with D3(BJ) added. From 16 choices of reacting atoms it relaxed 219 poses with the bonds half made, tried to climb from 32 of them to saddles, and drove the bonds from 20 other starts, and found 43 paths, repeats included. The choices were of these sorts: at an OH bonded to one Si, with that group's own hydrogen; at an OH bonded to one Si, with the proton of a neighbour, an OH bonded to one Si; at an OH bonded to one Si, with that group's own hydrogen, from a start that also touches an OH bonded to one Si. A second learned potential made 190 further searches for saddles and relaxed 200 poses of the adsorbed gas. 9 of the lowest paths were then tried in DFT. The record gives one that runs downhill from the gas if there is one, and otherwise the lowest, preferring those without side reactions. A lower path, or another reaction altogether, may exist. Any barrier between the gas and the path's start wasn't searched for in DFT.", "zero_point_terms": "They are harmonic, from the vibrations of 16 atoms at and around the reacting bonds, with all the others held. Each is for r²SCAN+rVV10's own states, and needn't suit a method whose value is between others. None is given for a value whose free molecule isn't wholly among those atoms.", "warnings": "The optimiser's points go through the program's interface for dynamics, which can warn of a trajectory's energy whenever the search jumps to an unrelated structure. A real change of electronic state at a given structure shows against its single point, and is then listed as a doubt."}, "known_errors": ["This sort of step missed our check against measurements. Against 4 measured apparent activation energies, of silanes with silica's OH and of water with Al–CH₃, with zero-point terms added, r²SCAN+rVV10 was off by 0.27 eV on average (31% of their mean size), and too low in 2. On the same structures the error was 0.26 eV (30%) in HSE06-D3(BJ), 0.28 eV (33%) in rev-vdW-DF2, 0.48 eV (56%) in RPBE. Of 5 differences over 0.3 eV between those cases, r²SCAN+rVV10 had the right sign in 3, and was off by 0.45 eV (55%) on average. One reference was measured in supercritical CO₂, and one is our slope through two measured rates. No barrier of a metal precursor, or on a nitride, was checked. As a rough test of energies, one molecule's ligand exchanges in r²SCAN+rVV10 released this share of a whole cycle's measured heat, which includes the film's condensation: 72% for Al₂O₃.", "In 97 random steps of this kind, searched with one potential, a second search with twice the tries found a path more than 0.1 eV lower, or one with no barrier, in 16, where barriers averaged 0.9 eV. Three slower ones hadn't ended, and neither search can find a mechanism that wasn't among its routes.", "On our structures, mostly of non-metals, VASP's single points repeated 133 of r²SCAN+rVV10's barriers to 0.008 eV on average (1% of their mean size), and 159 reaction energies to 0.012 eV (1%). A finer k-mesh moved such values by under 0.01 eV on average (under 1%), and by 0.17 eV at most.", "Energies are electronic ones, extrapolated to no smearing, with no zero-point, thermal or entropy terms and no spin–orbit coupling. They hold for this slab and coverage, and the slab's size wasn't varied for this case."], "reacting_bonds": {"site_and_mechanism": "at an OH bonded to one Si, with that group's own hydrogen", "bonds_to_form": ["H109–N115", "Sn113–O105"], "bonds_to_break": ["O105–H109"], "bonds_free_to_break_or_stay": ["Sn113–N115"]}, "outcome": "No barrier was found along this path. DFT followed it downhill to the reacted state. It starts 1.30 eV below the reactants apart, with the gas's nearest atom 1.5 Å from one of the surface's. That took a rough scan of the bonds' lengths out of a shallow minimum, which rose by no more than 0.01 eV. The gas can also stay whole, as the adsorbed complex, and the barrier from that is unknown. The path's largest rise is from the path's end to the products apart.", "values": [{"quantity": "barrier from the path's start to its end", "definition": "No saddle was found, in r²SCAN+rVV10. The other methods didn't test that.", "eV": {"r²SCAN+rVV10": 0.0}}, {"quantity": "largest rise", "definition": "Each method's own largest rise from one state to a later one, between the reactants and the products, among the states that it calculated, but for the adsorbed complex. In r²SCAN+rVV10 it's from the path's end to the products apart.", "eV": {"r²SCAN+rVV10": 0.67, "HSE06-D3(BJ)": 0.5, "rev-vdW-DF2": 0.52, "RPBE": 0.0, "ωB97M-V": 0.65}, "agreement": "The slab's 4 methods with dispersion span 0.17 eV, or 25% of r²SCAN+rVV10's value.", "zero_point_term_to_add_eV": {"r²SCAN+rVV10": -0.1}}, {"quantity": "adsorption energy", "definition": "The energy of the adsorbed complex less that of the reactants apart. It's negative where the gas binds, before it reacts. Only places near the reacting sites were searched.", "eV": {"r²SCAN+rVV10": -1.42, "HSE06-D3(BJ)": -1.42, "rev-vdW-DF2": -1.33, "RPBE": 0.04, "ωB97M-V": -1.31}, "agreement": "The slab's 4 methods with dispersion agree on the sign, and span 0.11 eV, or 8% of r²SCAN+rVV10's value. RPBE, without dispersion, has the opposite sign to r²SCAN+rVV10."}, {"quantity": "reaction energy", "definition": "The energy of the products apart less that of the reactants apart. It's negative where the step releases energy. The surface after was relaxed from this path's end, and may not be in its lowest form.", "eV": {"r²SCAN+rVV10": -1.48, "HSE06-D3(BJ)": -1.54, "rev-vdW-DF2": -1.38, "RPBE": -0.74, "ωB97M-V": -1.4}, "agreement": "The slab's 4 methods with dispersion agree on the sign, and span 0.16 eV, or 11% of r²SCAN+rVV10's value. RPBE, without dispersion, has the same sign as r²SCAN+rVV10."}, {"quantity": "reaction energy before anything leaves", "definition": "The energy of the path's end less that of the reactants apart.", "eV": {"r²SCAN+rVV10": -2.15, "HSE06-D3(BJ)": -2.04, "rev-vdW-DF2": -1.9, "RPBE": -0.25, "ωB97M-V": -2.05}, "agreement": "The slab's 4 methods with dispersion agree on the sign, and span 0.25 eV, or 12% of r²SCAN+rVV10's value. RPBE, without dispersion, has the same sign as r²SCAN+rVV10."}, {"quantity": "desorption energy of what leaves", "definition": "The energy of the products apart less that of the path's end. It includes the surface's relaxation afterwards, and no barrier to it was searched for.", "eV": {"r²SCAN+rVV10": 0.67, "HSE06-D3(BJ)": 0.5, "rev-vdW-DF2": 0.52, "RPBE": -0.49, "ωB97M-V": 0.65}, "agreement": "The slab's 4 methods with dispersion agree on the sign, and span 0.17 eV, or 25% of r²SCAN+rVV10's value. RPBE, without dispersion, has the opposite sign to r²SCAN+rVV10.", "zero_point_term_to_add_eV": {"r²SCAN+rVV10": -0.1}}], "notes": ["A separate search over sites and conformers found no product of this equation alone that lies more than 0.05 eV below this path's."], "states": {"about": "All of these are r²SCAN+rVV10's, unless a key names another method. An atom's number is its place in the cell, and a bonded neighbour is any atom within about 1.3 times the sum of the covalent radii, which at a saddle can be a mere contact. Energies count from the surface before the step, with any arriving gas far away. Stiff vibrations are the harmonic ones above 1300 cm⁻¹, of the atoms around the reacting bonds alone. A slab's gap and edges are those of the whole thin slab at its k-points, surface states and underside included, so they aren't the material's own. Where a molecule has no bound empty level, its LUMO is a state of its box. The dipole is the whole cell's, and is positive where its positive end is on top.", "in_order": [{"state": "the surface before the step", "is": "a minimum", "lengths_Å": {"O105–H109": 0.96}, "stiff_vibrations_per_cm": [3799], "bonded_neighbours_Å": {"O105": "H109 0.96, Si81 1.63", "H109": "O105 0.96"}, "bader_charges_e": {"O105": -1.45, "H109": 0.62}, "gap_eV": {"r²SCAN+rVV10": 6.72, "HSE06-D3(BJ)": 7.77}, "band_edges_from_the_vacuum_eV": {"r²SCAN+rVV10": {"highest_filled": -8.31, "lowest_empty": -1.59}, "HSE06-D3(BJ)": {"highest_filled": -9.17, "lowest_empty": -1.4}}, "dipole_e_Å": -0.08}, {"state": "the arriving gas", "is": "a molecule of SnC₈H₂₄N₄", "lengths_Å": {"Sn113–N115": 2.03}, "bonded_neighbours_Å": {"Sn113": "N115 2.03, N133 2.03, N142 2.03, N124 2.03", "N115": "C114 1.45, C116 1.45, Sn113 2.03"}, "bader_charges_e": {"Sn113": 2.14, "N115": -1.23}, "homo_lumo_gap_eV": {"r²SCAN+rVV10": 3.89, "HSE06-D3(BJ)": 4.82}}, {"state": "the adsorbed complex", "is": "a minimum off the path, the lowest that was found with the gas whole, which may lie at another site", "energy_eV": -1.42, "lengths_Å": {"Sn113–N115": 2.04, "N124–H102": 1.66, "N142–H110": 1.67}, "bonded_neighbours_Å": {"H102": "O98 1.01", "H110": "O106 1.01", "Sn113": "N115 2.04, N133 2.05, N124 2.06, N142 2.07", "N115": "C114 1.45, C116 1.45, Sn113 2.04", "N124": "C125 1.46, C123 1.46, Sn113 2.06", "N142": "C141 1.47, C143 1.47, Sn113 2.07"}, "bader_charges_e": {"H102": 0.62, "H110": 0.64, "Sn113": 2.12, "N115": -1.23, "N124": -1.23, "N142": -1.2, "sum over the atoms from the gas": 0.21}, "gap_eV": {"r²SCAN+rVV10": 3.75, "HSE06-D3(BJ)": 4.86}, "dipole_e_Å": 0.95}, {"state": "the path's start", "is": "a minimum", "energy_eV": -1.3, "lengths_Å": {"H109–N115": 1.5, "Sn113–O105": 2.62, "O105–H109": 1.05, "Sn113–N115": 2.13}}, {"state": "the path's end", "is": "a minimum", "energy_eV": -2.15, "lengths_Å": {"H109–N115": 1.02, "Sn113–O105": 2.02, "O105–H109": 2.24, "Sn113–N115": 2.39}, "bonded_neighbours_Å": {"O105": "Si81 1.59, Sn113 2.02", "H109": "N115 1.02", "Sn113": "O105 2.02, N124 2.05, N133 2.07, N142 2.10, N115 2.39", "N115": "H109 1.02, C114 1.47, C116 1.48, Sn113 2.39"}, "bader_charges_e": {"O105": -1.53, "H109": 0.42, "Sn113": 2.29, "N115": -1.1}, "gap_eV": {"r²SCAN+rVV10": 3.3, "HSE06-D3(BJ)": 4.36}, "dipole_e_Å": 0.77}, {"state": "the surface after the step", "is": "a minimum", "lengths_Å": {"Sn113–O105": 1.95}, "bonded_neighbours_Å": {"O105": "Si81 1.60, Sn113 1.95", "Sn113": "O105 1.95, N124 2.02, N133 2.05, N142 2.08"}, "bader_charges_e": {"O105": -1.5, "Sn113": 2.22}, "gap_eV": {"r²SCAN+rVV10": 3.51, "HSE06-D3(BJ)": 4.61}, "band_edges_from_the_vacuum_eV": {"r²SCAN+rVV10": {"highest_filled": -5.05, "lowest_empty": -1.53}, "HSE06-D3(BJ)": {"highest_filled": -5.71, "lowest_empty": -1.11}}, "dipole_e_Å": 0.9}, {"state": "the leaving gas", "is": "a molecule of C₂H₇N", "lengths_Å": {"H109–N115": 1.01}, "bonded_neighbours_Å": {"H109": "N115 1.01", "N115": "H109 1.01, C114 1.45, C116 1.45"}, "bader_charges_e": {"H109": 0.34, "N115": -1.03}, "homo_lumo_gap_eV": {"r²SCAN+rVV10": 5.15, "HSE06-D3(BJ)": 5.61}}]}, "structures": {"about": "Positions in Å of the reacting groups and the atoms that hold them, with the vacuum along +z. The slab is periodic in its plane, so two bonded atoms may be printed a cell apart. The minima and saddles are r²SCAN+rVV10's.", "the path's start": "Si81 5.02 12.33 12.75; O105 4.72 11.68 14.19; H109 5.46 11.42 14.90; Sn113 3.90 12.15 16.63; C114 6.25 10.34 17.14; N115 5.90 11.50 16.33; C116 6.91 12.56 16.45; H117 6.33 10.59 18.21; H118 7.22 9.95 16.81; H119 5.51 9.55 17.02; H120 6.67 13.38 15.77; H121 7.89 12.16 16.15; H122 7.00 12.95 17.47; C123 3.53 10.98 19.43; N124 3.71 12.20 18.68; C125 4.51 13.16 19.41; H126 3.04 10.21 18.82; H127 2.89 11.15 20.31; H128 4.47 10.55 19.80; H129 5.48 12.74 19.74; H130 4.72 14.04 18.80; H131 3.98 13.50 20.31; C132 1.19 10.94 16.79; N133 2.45 10.82 16.05; C134 2.84 9.42 15.86; H135 1.22 10.51 17.79; H136 0.89 11.98 16.86; H137 0.40 10.42 16.22; H138 2.99 8.88 16.81; H139 3.74 9.35 15.26; H140 2.04 8.90 15.31; C141 4.28 14.91 15.41; N142 3.29 14.03 16.02; C143 2.54 14.77 17.05; H144 4.84 14.39 14.63; H145 5.00 15.32 16.14; H146 3.77 15.76 14.94; H147 1.85 14.12 17.57; H148 1.97 15.56 16.56; H149 3.19 15.24 17.80", "the path's end": "Si81 5.01 12.35 12.79; O105 4.78 11.70 14.22; H109 5.72 9.87 15.09; Sn113 4.10 11.84 16.12; C114 5.99 9.14 16.98; N115 5.88 10.25 16.03; C116 7.12 11.04 16.01; H117 6.10 9.55 17.99; H118 6.87 8.53 16.76; H119 5.10 8.52 16.95; H120 7.06 11.79 15.21; H121 7.99 10.40 15.83; H122 7.23 11.54 16.97; C123 4.15 11.00 19.09; N124 4.52 12.00 18.12; C125 5.30 13.08 18.68; H126 3.66 10.15 18.61; H127 3.46 11.40 19.84; H128 5.02 10.61 19.64; H129 6.24 12.73 19.12; H130 5.55 13.82 17.91; H131 4.75 13.61 19.47; C132 1.33 10.89 16.85; N133 2.45 10.61 15.95; C134 2.65 9.18 15.78; H135 1.51 10.57 17.88; H136 1.10 11.95 16.84; H137 0.44 10.36 16.48; H138 2.83 8.66 16.73; H139 3.48 8.98 15.11; H140 1.75 8.73 15.33; C141 4.30 14.80 15.31; N142 3.38 13.80 15.85; C143 2.73 14.37 17.03; H144 4.84 14.42 14.44; H145 5.04 15.14 16.04; H146 3.73 15.68 14.98; H147 2.12 13.63 17.56; H148 2.07 15.19 16.72; H149 3.44 14.78 17.76"}, "run_times": ["search for the step's paths with the learned potential PET-MAD and D3(BJ) (149 atoms): 3,282 s on 16 vCPUs (Intel Xeon).", "first guesses at the step's saddles with the learned potential PET-MAD and D3(BJ) (149 atoms): 558 s on 16 vCPUs (AMD EPYC).", "searches for saddles and their ends with a learned potential, and not DFT, 3 runs (149 atoms): 32 to 253 s each on one shared H100.", "turning groups about their bonds, with no energies: 3 s on 4 vCPUs (AMD EPYC).", "relaxations with a learned potential, and not DFT, 2 runs (139 to 149 atoms): 41 to 58 s each on one shared H100.", "checks of the proposed structures with the learned potential PET-MAD and D3(BJ), 2 runs (149 atoms): 77 to 287 s each on 8 vCPUs (Intel Xeon).", "r²SCAN+rVV10 relaxation in our DFT code, with the learned potential PET-MAD choosing the steps, 10 runs (112 to 149 atoms): 40 to 176 s each on 16 vCPUs (AMD EPYC, Intel Xeon).", "r²SCAN+rVV10 single point in our DFT code, with a search for lower electronic states, 12 runs (112 to 149 atoms): 43 to 102 s each on 16 vCPUs (AMD EPYC, Intel Xeon).", "r²SCAN+rVV10 relaxation of a molecule in our DFT code, with the learned potential PET-MAD choosing the steps (37 atoms): 37 s on 16 vCPUs (AMD EPYC).", "r²SCAN+rVV10 single point of a molecule in our DFT code, with a search for lower electronic states (37 atoms): 30 s on 16 vCPUs (AMD EPYC).", "r²SCAN+rVV10 search for saddles and their ends in our DFT code, with the learned potential PET-MAD choosing the steps (149 atoms): 3,488 s on 16 vCPUs (Intel Xeon).", "search for the lowest product with the learned potential PET-MAD and D3(BJ) (149 atoms): 1,039 s on 16 vCPUs (AMD EPYC).", "r²SCAN+rVV10 relaxation of a molecule in our DFT code, with the learned potential PET-MAD choosing the steps, 2 runs (10 atoms): 17 to 31 s each on 8 vCPUs (AMD EPYC).", "r²SCAN+rVV10 single point of a molecule in our DFT code, with a search for lower electronic states, 2 runs (10 atoms): 19 to 26 s each on 8 vCPUs (AMD EPYC).", "rev-vdW-DF2 single point of a molecule in our DFT code, with a search for lower electronic states (37 atoms): 29 s on 16 vCPUs (AMD EPYC).", "RPBE single point of a molecule in our DFT code, with a search for lower electronic states (37 atoms): 18 s on 16 vCPUs (AMD EPYC).", "HSE06-D3(BJ) single point of a molecule in our DFT code, with a search for lower electronic states (37 atoms): 10 s on one H200.", "ωB97M-V single point of a molecule in our DFT code, with a search for lower electronic states (37 atoms): 23 s on one H200.", "rev-vdW-DF2 single point of a molecule in our DFT code, with a search for lower electronic states (10 atoms): 17 s on 8 vCPUs (AMD EPYC).", "RPBE single point of a molecule in our DFT code, with a search for lower electronic states (10 atoms): 12 s on 8 vCPUs (AMD EPYC).", "HSE06-D3(BJ) single point of a molecule in our DFT code, with a search for lower electronic states (10 atoms): 20 s on 8 vCPUs (AMD EPYC).", "ωB97M-V single point of a molecule in our DFT code, with a search for lower electronic states (10 atoms): 58 s on 8 vCPUs (AMD EPYC).", "rev-vdW-DF2 single point in our DFT code, with a search for lower electronic states (112 atoms): 34 s on 16 vCPUs (AMD EPYC).", "RPBE single point in our DFT code, with a search for lower electronic states (112 atoms): 29 s on 16 vCPUs (AMD EPYC).", "HSE06-D3(BJ) single point in our DFT code, with a search for lower electronic states (112 atoms): 18 s on one H200.", "ωB97M-V single point in our DFT code, with a search for lower electronic states (112 atoms): 29 s on one H200.", "rev-vdW-DF2 single points on 3 structures in our DFT code, with a search for lower electronic states (149 atoms): 216 s on 16 vCPUs (AMD EPYC).", "RPBE single points on 3 structures in our DFT code, with a search for lower electronic states (149 atoms): 135 s on 16 vCPUs (AMD EPYC).", "HSE06-D3(BJ) single points on 3 structures in our DFT code, with a search for lower electronic states (149 atoms): 49 s on one H200.", "ωB97M-V single points on 3 structures in our DFT code, with a search for lower electronic states (149 atoms): 93 s on one H200.", "r²SCAN+rVV10 force constants by finite differences in our DFT code, 5 runs (37 to 149 atoms): 117 to 1,370 s each on 16 vCPUs (AMD EPYC, Intel Xeon).", "r²SCAN+rVV10 force constants by finite differences in our DFT code (10 atoms): 155 s on 8 vCPUs (AMD EPYC)."]}